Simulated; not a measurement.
{"formula": "Sr3CuNb2O9", "space_group": "C2/m", "property": "band gap", "method": {"name": "HSE06, without phonons or spin–orbit coupling", "program": "dft", "known_error": "In our tests on nine magnetic oxides of copper, HSE06's gap was always wider than the measured one, by 1.4 eV on average."}, "notes": ["Whether the gap is direct is judged in the zone of the magnetic cell, which is twice as large as the crystal's primitive cell and folds its bands.", "Excitations within a partly filled d shell can absorb light far below this gap.", "The remaining notes are on the crystal's structure and ground state.", "r²SCAN can choose the wrong magnetic order, or give one to a crystal that really has none."], "structure": {"cell": {"a": 10.028, "b": 5.549, "c": 6.986, "beta": 93.66}, "sites": [["Sr", "2a", 0, 0, 0], ["Sr", "4i", 0.3315, 0, 0.6717], ["Cu", "2c", 0, 0, 0.5], ["Nb", "4i", 0.3425, 0, 0.1806], ["O", "2b", 0, 0.5, 0], ["O", "4e", 0.25, 0.25, 0], ["O", "4i", 0.1992, 0, 0.3435], ["O", "8j", 0.0632, 0.2461, 0.6828]], "relaxed_in": "r²SCAN", "starting_structure": "a calculated one from the Materials Project"}, "values": {"band_gap_eV": 3.92, "gap_type": "indirect", "least_direct_gap_eV": 4.14, "sizes_of_the_largest_moments_within_atomic_spheres_μB": {"Cu": 0.77}}, "ground_state": {"method": "r²SCAN", "program": "dft", "energy_above_hull_meV_per_atom": 15, "band_gap_eV": 1.35, "magnetic_order": "antiferromagnetic"}, "run_times": {"this_property": ["HSE06 single point with band energies (30 atoms, 24 k-points, bands at 8 k-points, spin-polarised): 2.7 min on 16 vCPUs (AMD EPYC)."]}}